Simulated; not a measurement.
{"formula": "AuCrSe2", "space_group": "R-3m", "property": "relaxed structure and formation energy", "method": {"name": "r²SCAN", "program": "our DFT code", "known_error": "On compounds other than oxides and halides in our tests, it missed measured formation enthalpies by 0.06 eV per atom and volumes by 1.6% on average. Its competing phases and elements may have used any of our builds. Put on one zero, their energies agreed within 0.13 meV per atom in nine of ten, but about one magnetic run in fifty ended in another state."}, "notes": ["A learned potential took the relaxation's first steps, and DFT finished it. No distortion of lower symmetry was looked for, except any that an order of spins or orbitals brings, so the crystal may be unstable against one.", "The values with spin–orbit coupling rest on a further run, with no atom moved and the spins started along c. All the others leave it out. In our tests on six compounds, our DFT code and VASP differed by 0.01 eV per atom on average in the coupling's effect on the formation energy.", "The hull is built from a list of measured and predicted phases of these elements, in the same method. Most of those were relaxed by a learned potential and then loosely by DFT, which in a few left the potential's cell as it was.", "In our tests the cohesive energies of 22 transition metals missed by 0.4 eV per atom on average, and a compound carries its elements' errors in proportion.", "The formation energy is relative to fcc Au, antiferromagnetic bcc Cr and trigonal Se.", "Its gap is called direct or indirect in the zone of the magnetic cell, which is twice as large as the crystal's primitive cell and folds its bands.", "With spin–orbit coupling a gap in r²SCAN is usually too narrow, so it needn't be nearer the real one than the gap without.", "r²SCAN can choose the wrong magnetic order, or give one to a crystal that really has none."], "caution": "Some of these results are doubtful; see the notes after them.", "structure": {"cell": {"a": 3.727, "c": 22.434}, "sites": [["Au", "3a", 0, 0, 0], ["Cr", "3b", 0, 0, 0.5], ["Se", "6c", 0, 0, 0.1076]], "relaxed_in": "r²SCAN", "before_relaxation": {"source": "a calculated one from the Alexandria database", "space_group": "R-3m", "cell": {"a": 3.748, "c": 22.572}, "sites": [["Au", "3a", 0, 0, 0], ["Cr", "3b", 0, 0, 0.5], ["Se", "6c", 0, 0, 0.1083]]}}, "values": {"formation_energy_eV_per_atom": -0.561, "energy_above_hull_meV_per_atom": 0, "cohesive_energy_eV_per_atom": 3.55, "band_gap_eV": 0.69, "gap_is_direct": false, "least_direct_gap_eV": 1.42, "density_g_per_cm3": 7.51, "volume_Å3_per_atom": 22.49, "magnetic_order": "antiferromagnetic", "kind_of_order_is_decided_in_this_method": true, "net_moment_μB_per_formula_unit": 0.0, "formation_energy_with_spin_orbit_eV_per_atom": -0.547, "band_gap_with_spin_orbit_eV": 0.49, "dimensions_of_bonding": 3, "is_polar": false, "nearest_neighbours_Å": {"Au–Se": 2.41, "Cr–Se": 2.53}, "neighbours": {"Au": "2 Se at 2.41 Å (180° apart)", "Cr": "6 Se at 2.53 Å [CrSe₆ octahedron, angles 85 to 95°]", "Se": "1 Au at 2.41 Å and 3 Cr at 2.53 Å"}, "shortest_distances_of_other_pairs_Å": {"Au–Au": 3.73, "Cr–Cr": 3.73}, "lowest_mixture_of_other_formulas": [{"formula": "Cr2Se3", "space_group": "R-3", "share_of_atoms": 0.625, "formation_energy_eV_per_atom": -0.834, "structure_is_from": "the Materials Project"}, {"formula": "AuSe", "space_group": "C2/m", "share_of_atoms": 0.25, "formation_energy_eV_per_atom": -0.132, "structure_is_from": "the Materials Project"}, {"formula": "Au", "share_of_atoms": 0.125}], "energy_above_that_mixture_meV_per_atom": -7}, "notes_on_the_results": {"notes": ["Through its 6 Se, Cr shares edges with 6 Cr. That count leaves out Au.", "Learned potentials relaxed some other structures of this formula and put them higher, and DFT didn't calculate them. The nearest is in space group R3m, and is estimated to lie about 120 meV per atom higher.", "The relaxed crystal is itself among the listed phases, one built by analogy with a form of AuCrS₂.", "Without a U, the gap in r²SCAN of a compound with moments on an open d shell can be several times too narrow."]}, "run_times": {"relaxation_and_ground_state": ["The learned potential PET-OMat, first guess at the structure, which DFT may not use (4 atoms): 7 s on 4 vCPUs (Intel Xeon).", "Our DFT code, r²SCAN single point, 9 runs: from 4 s (4 atoms, 256 k-points, light settings) to 20 s (8 atoms, 128 k-points, spin-polarised, light settings) on 4 vCPUs (AMD EPYC), summing to 1.8 min.", "Our DFT code, r²SCAN single point, 2 runs (16 atoms, 64 k-points, spin-polarised, light settings): 9 to 15 s each on 16 vCPUs (AMD EPYC).", "Our DFT code, r²SCAN relaxation (4 atoms, 256 k-points, spin-polarised, 6 steps): 14 s on 4 vCPUs (AMD EPYC).", "Our DFT code, r²SCAN single point with band energies (8 atoms, 200 k-points, bands at 89 k-points, spin-polarised): 12 s on 16 vCPUs (AMD EPYC).", "Our DFT code, r²SCAN single point with band energies, 3 runs (8 atoms, spin-polarised): from 11 s (100 k-points, bands at 11 k-points) to 12 s (200 k-points, bands at 11 k-points) on 4 vCPUs (AMD EPYC), summing to 35 s.", "Our DFT code, r²SCAN+SOC single point with band energies, 2 runs (8 atoms, 100 k-points): 46 s (bands at 11 k-points) and 2.5 min (with a search for the band edges over many further k-points) on 16 vCPUs (AMD EPYC).", "Together these used 72 vCPU-minutes."]}}